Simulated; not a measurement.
{"formula": "Zr3Rh5", "space_group": "Cmmm", "property": "electric field gradients and quadrupole couplings", "method": {"name": "r²SCAN", "program": "dft", "known_error": "In our tests on 74 crystals, 83 quadrupole couplings of various elements lay typically 10% from the measured ones, and within 25% four times in five, though small ones can be far off."}, "notes": ["The gradients are for atoms at rest. Vzz is the tensor's principal value of largest size. A coupling is the size of eQVzz/h, for the isotope's tabulated quadrupole moment Q (Stone, IAEA, INDC(NDS)-0833, 2021). A site's number counts its element's sites in the structure's order."], "caution": "Some of these results are doubtful; see the notes after them.", "structure": {"cell": {"a": 7.203, "b": 8.531, "c": 4.278}, "sites": [["Zr", "2a", 0, 0, 0], ["Zr", "4j", 0, 0.2948, 0.5], ["Rh", "2b", 0.5, 0, 0], ["Rh", "4e", 0.25, 0.25, 0], ["Rh", "4h", 0.2144, 0, 0.5]], "relaxed_in": "r²SCAN", "starting_structure": "a calculated one from the Alexandria database"}, "values": {"sites": {"Zr1": {"Vzz_1e21_V_per_m2": 6.75, "asymmetry": 0.74, "Vzz_axis": "along b", "isotope": "91Zr", "quadrupole_coupling_size_MHz": 28.7, "highest_NQR_line_MHz": 7.93}, "Zr2": {"Vzz_1e21_V_per_m2": -1.05, "asymmetry": 0.5, "Vzz_axis": "along a", "isotope": "91Zr", "quadrupole_coupling_size_MHz": 4.49, "highest_NQR_line_MHz": 1.29}, "Rh1": {"Vzz_1e21_V_per_m2": 9.12, "asymmetry": 0.42}, "Rh2": {"Vzz_1e21_V_per_m2": -11.0, "asymmetry": 0.76}, "Rh3": {"Vzz_1e21_V_per_m2": -3.48, "asymmetry": 0.02}}}, "ground_state": {"method": "r²SCAN", "program": "dft", "energy_above_hull_meV_per_atom": 6, "magnetic_order": "none"}, "notes_on_the_results": {"notes": ["At Rh1, Rh2 and Rh3, a coarser mesh of k-points may change the gradient by up to a quarter, or by 0.04 × 10²¹ V/m² where it is small.", "The remaining notes are on the crystal's structure and ground state.", "The crystal lies 6 meV per atom above another structure of this formula, one from the Materials Project in space group Cmcm."]}, "run_times": {"this_property": ["r²SCAN single point with electric field gradients, 2 runs (8 atoms): 18 s (1,458 k-points) and 31 s (3,072 k-points) on 16 vCPUs (Intel Xeon)."]}}